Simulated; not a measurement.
{"material": "amorphous Zr₅₀Bi₃₀Ti₂₀ oxide", "nominal_atomic_percent": {"Bi": 10.53, "O": 64.91, "Ti": 7.02, "Zr": 17.54}, "how_its_cells_were_made": "The learned potential PET-MAD-S 1.6 cooled 6 melts of about 98 atoms (starting temperature 3800 to 4300 K) at 83 to 94 K/ps, with its pressure corrected to DFT's, to 45% of their starting temperature, and then to 300 K in a few ps. VASP, in r²SCAN+rVV10 without spin, then relaxed each glass's atoms and volume at 0 K. Springs kept the hot anions from pairing. So fast a quench leaves more disorder than a real glass has, and the composition may really crystallise or unmix.", "cell": "Number 2 of 5. One cell's values scatter about the glass's.", "atoms_in_the_cell": {"Bi": 10, "O": 63, "Ti": 7, "Zr": 17}, "structure": {"method": "A learned potential's quench, last relaxed in r²SCAN+rVV10 by our DFT code.", "cubic_cell_side_angstrom": 11.119, "positions_angstrom": {"Bi": [[9.27, 10.97, 2.34], [5.57, 4.87, 2.85], [3.65, 8.74, 6.53], [4.06, 1.2, 6.94], [4.42, 5.22, 10.51], [0.64, 5.23, 0.5], [5.73, 9.13, 10.98], [0.64, 6.52, 6.84], [1.0, 8.77, 10.33], [6.17, 8.74, 3.56]], "O": [[4.71, 2.9, 2.57], [11.06, 9.95, 6.84], [4.01, 3.06, 10.28], [0.13, 0.35, 1.35], [5.21, 0.21, 3.53], [7.64, 6.03, 5.16], [6.02, 5.04, 7.62], [5.12, 10.29, 7.15], [5.69, 3.26, 5.81], [10.73, 2.86, 1.3], [0.36, 7.3, 8.88], [10.03, 8.52, 10.69], [8.62, 4.69, 1.91], [7.86, 9.55, 1.44], [0.01, 10.97, 9.45], [2.26, 9.12, 2.11], [1.42, 7.26, 0.68], [9.44, 7.66, 7.21], [3.3, 0.69, 1.61], [4.21, 7.54, 10.96], [1.78, 1.82, 11.01], [8.77, 3.28, 6.81], [9.97, 5.41, 10.29], [7.45, 2.09, 2.79], [5.83, 1.24, 0.42], [8.06, 6.95, 11.02], [7.58, 8.81, 5.94], [1.95, 6.6, 3.24], [8.82, 1.14, 0.43], [1.4, 9.42, 4.44], [9.91, 10.34, 4.57], [10.3, 6.74, 2.1], [4.16, 9.07, 4.55], [8.41, 5.57, 8.3], [10.21, 7.65, 4.64], [0.03, 1.51, 6.72], [1.82, 3.71, 2.49], [10.61, 1.92, 4.07], [3.82, 5.37, 1.48], [2.17, 4.98, 10.09], [2.75, 6.36, 6.98], [5.23, 7.2, 6.52], [6.44, 2.14, 8.32], [4.21, 10.31, 10.23], [1.04, 4.5, 5.08], [7.12, 10.77, 9.53], [8.08, 3.57, 10.25], [11.03, 4.56, 7.4], [7.8, 7.28, 2.61], [4.81, 9.26, 1.88], [2.56, 11.1, 6.11], [1.93, 0.84, 3.72], [3.19, 3.65, 7.44], [9.54, 4.25, 4.23], [3.9, 4.88, 4.52], [8.74, 10.71, 7.17], [9.31, 1.65, 8.99], [10.32, 9.19, 2.04], [0.17, 3.11, 9.6], [2.99, 1.21, 8.77], [5.03, 7.01, 3.05], [6.28, 4.91, 0.64], [7.29, 8.13, 8.62]], "Ti": [[9.48, 9.12, 5.92], [5.73, 1.51, 2.36], [8.02, 5.07, 0.24], [8.95, 8.03, 1.25], [6.84, 3.42, 7.09], [10.31, 0.28, 7.88], [2.21, 4.87, 3.78]], "Zr": [[2.21, 3.15, 9.17], [7.24, 6.77, 6.93], [3.8, 1.04, 10.78], [9.33, 7.2, 9.24], [0.67, 0.06, 5.18], [3.29, 10.47, 3.28], [7.0, 9.9, 7.74], [9.29, 2.91, 2.7], [9.05, 6.19, 3.72], [1.49, 1.78, 1.98], [10.7, 1.43, 10.72], [3.51, 7.48, 1.72], [9.56, 3.86, 8.75], [4.26, 5.11, 6.52], [7.37, 1.52, 10.13], [0.61, 8.17, 3.04], [10.58, 3.29, 5.7]]}}, "density": {"method": "The volume that VASP's r²SCAN+rVV10 gave after the learned potential's quench.", "known_error": "It was 4% from the measured density (root mean square) in 45 oxide glasses and dense films.", "g_per_cm3": 6.02}, "thermal_conductivity": {"method": "Calculated by the harmonic theory of Allen and Feldman, in r²SCAN+rVV10 without spin, by our plane-wave PAW DFT code. That relaxed the cell's atoms again at its volume, to 0.003 eV/Å, and found its force constants by perturbation theory, at 500 eV and Γ. They were interpolated to 4×4×4 wavevectors, with the long-ranged forces of the Born charges. A mode's diffusivity sums its couplings to the others by the heat flux, and we gave that sum's delta function a Gaussian's standard deviation of 1.1 meV, which is four spacings of the lower half of the modes. The modes have Bose–Einstein statistics, and the structure is frozen at every temperature. Anharmonicity, the long free paths of sound waves, any electrons' heat and a film's interfaces are left out.", "known_error": "It usually reads low, and it failed its check on films. For about 55 bulk oxide glasses at room temperature, it gave a median 0.8 of the measured value, and 0.65 to 1.1 for eight in ten. About a quarter of those were measured as diffusivities, which we multiplied by our own heat capacities. For 19 oxide and nitride films the median was 0.8 too, but that range was 0.5 to 1.6, and it predicted the changes between one laboratory's films no better than assuming none. In–Zn and In–Ga–Zn oxides read 0.45 to 0.75, and no oxide of Hf or Zr could be checked. Other temperatures are nearly unchecked, and the cold values can be much lower still, as Si₃N₄'s was at 100 K.", "cautions": ["Some of these results are doubtful; see the notes after them."], "at_300_k_w_per_m_k": 0.78, "along_x_y_and_z_at_300_k_w_per_m_k": [0.767, 0.797, 0.776], "by_temperature_w_per_m_k": {"100 K": 0.371, "150 K": 0.526, "200 K": 0.64, "250 K": 0.722, "300 K": 0.78, "400 K": 0.852, "500 K": 0.891, "600 K": 0.915}, "notes_on_the_results": {"cautions": ["In this cell, some interpolated modes away from Γ are imaginary, and are left out."]}}, "dielectric_response": {"method": "Perturbation theory in r²SCAN+rVV10 by our DFT code, on a shifted 2×2×2 mesh, with the ions' part from the harmonic modes at Γ. One soft mode can dominate that part in a cell.", "known_error": "These weren't themselves checked against measurements. In 356 oxide cells both constants were a median 2% above those of a method in VASP, whose static constant erred by about 25% against measured oxides. That one was 1.6 to 1.8 times too high for five of nine films with much La or Zr, and only 0.4 to 0.6 of the four highest measured constants, those of Nb₂O₅, SrTa₂O₆, LaLuO₃ and a bismuth borate.", "electronic_dielectric_constant": 4.8, "static_dielectric_constant": 26.0, "mean_born_charges_e": {"Bi": 4.22, "O": -2.6, "Ti": 4.6, "Zr": 5.25}}, "notes_on_the_results": {"remarks": ["One melt gave no relaxation. The relaxation stalled."]}, "run_times": ["r²SCAN+rVV10 relaxation, perturbation theory with a field and Allen–Feldman sums in our DFT code (97 atoms): 759 s on 16 vCPUs (AMD EPYC)."]}